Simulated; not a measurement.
{"formula": "BaZrO3", "space_group": "Pm-3m", "property": "the optical frequencies, with the atoms that move in each", "method": {"name": "lattice dynamics at Γ, starting from the crystal as relaxed in revPBE+D3", "program": "our DFT code", "run_in": "revPBE+D3", "as_run": ["Our DFT code calculated the vibrations at Γ by perturbation theory in revPBE+D3, for the relaxed crystal."], "in_general": "The harmonic frequencies at the zone centre of the primitive cell are calculated in the ground state's own method and magnetic order, for a metal or an insulator. They leave out the longitudinal shift, anharmonicity and the rest of the zone, so they can't show that a crystal is stable. Against 15 or more crystals' measurements, r²SCAN's and HSE06's highest frequency was typically 2 or 3% off, more if soft. Our DFT code gives the force constants, or VASP the forces on displaced atoms, from which our own scripts take them. The scripts impose the crystal's symmetry and the acoustic sum rule, and find the modes."}, "notes": ["Our DFT code calculated the vibrations at Γ by perturbation theory in revPBE+D3, for the relaxed crystal."], "structure": {"cell": {"a": 4.206}, "sites": [["Ba", "1a", 0, 0, 0], ["Zr", "1b", 0.5, 0.5, 0.5], ["O", "3c", 0, 0.5, 0.5]], "relaxed_in": "revPBE+D3", "starting_structure": "a measured one from the Crystallography Open Database"}, "values": {"lowest_optical_vibration_at_Γ_in_cm⁻¹": 96, "highest_vibration_at_Γ_without_the_longitudinal_shift_in_cm⁻¹": 491}, "notes_on_the_results": {"notes": ["Optical vibrations at Γ in cm⁻¹, each with the element that has the largest share of its kinetic energy: 96 (×3, 47% O), 184 (×3, 56% Zr), 186 (×3, 100% O), 491 (×3, 99% O). In a polar crystal these are the transverse frequencies.", "Each element's frequency in cm⁻¹, if one of its atoms moved in every primitive cell, all in step, with the other atoms held, as a root mean square over sites and directions: Ba 81, Zr 150 and O 311. The root mean square of all the frequencies at Γ, with the three acoustic ones as zero, is 253 cm⁻¹."]}, "run_times": {"this_calculation": ["Our DFT code, revPBE+D3 DFPT Γ-point phonons with their ground state (5 atoms, 128 k-points): 9 s on 4 vCPUs (Intel Xeon)."]}}